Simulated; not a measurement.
{"formula": "La2Cu2O2TeS", "space_group": "P4mm", "property": "point defect", "of": {"defect": "Mg on La's site", "site": ["La", "1b", 0.5, 0.5, 0.2725]}, "method": {"name": "HSE06 supercell at one k-point, with the atoms held where r²SCAN left them after a search in PBEsol, and corrected for its size", "program": "VASP 6.6.1, with our DFT code for the band gap and the permittivities, and pydefect 0.10.1 for the correction"}, "notes": ["Only the nearest neighbours are listed, so longer bonds may be left out.", "A shallow level's depth isn't the hybrid's own, since the model takes its mass and permittivity from the study in r²SCAN.", "The remaining notes are on the crystal's structure and ground state.", "r²SCAN puts Cu's and Ag's filled d levels too high, so such a compound's gap is typically 0.6 to 1.1 eV too narrow, and can close.", "With spin–orbit coupling a gap in r²SCAN is usually too narrow, so it needn't be nearer the real one than the gap without."], "caution": "Some of these results are doubtful; see the notes after them.", "values": {"host_band_gap_eV": 2.3, "stable_charges": [0, -1], "transition_levels": [{"charges": "0/-1", "above_valence_band_eV": 0.03, "below_conduction_band_eV": 2.27, "kind": "shallow acceptor"}]}, "structure": {"cell": {"a": 4.075, "c": 9.011}, "sites": [["La", "1a", 0, 0, 0], ["La", "1b", 0.5, 0.5, 0.2725], ["Cu", "2c", 0.5, 0, 0.6798], ["O", "2c", 0.5, 0, 0.1371], ["Te", "1a", 0, 0, 0.488], ["S", "1b", 0.5, 0.5, 0.8194]], "relaxed_in": "r²SCAN", "starting_structure": "a calculated one from the Open Quantum Materials Database"}, "ground_state": {"method": "r²SCAN", "program": "our DFT code", "energy_above_hull_meV_per_atom": 25, "magnetic_order": "none"}, "notes_on_the_results": {"notes": ["Charges from +1 to −1 were calculated, in a supercell of 64 atoms whose images lie 11.5 Å apart. There, at one mean-value k-point, away from Γ, VASP relaxed eight defect structures with PBEsol, and then, with r²SCAN, the best at each charge that the defect held. A relaxation stops, often at its first step in the second functional, once it is predicted to gain under 4 meV more in the first or 8 meV in the second, and that gain is counted. One that runs out of steps may have up to 50 meV left. The size correction (after Kumagai and Oba) uses a static permittivity of 17 to 23 by axis. Of two sites it is on the one that is lowest at a charge of −1, by 0.16 eV in PBEsol. Its other charges were started only there, and on another site its levels may differ.", "VASP then ran HSE06 on two of the defect's structures and on the perfect cell, with the atoms held. Those are the states that were stable in r²SCAN or might become so, and the hybrid hasn't tested any other charge. The valence-band top is the perfect cell's highest level, moved by r²SCAN's step from its k-point to the true top, and the gap of 2.3 eV is HSE06's by our DFT code. These values leave out spin–orbit coupling, which narrows the ground state's gap by 0.13 eV.", "As the Fermi level rises through the gap, the defect's charge goes from 0 to −1. (0/−1) is shallow: no deeper state of its hole was found, and a hydrogen-like model with a calculated band mass of 0.91 free-electron masses binds it by roughly 0.029 eV. No positive state was found to be stable in the gap.", "Counting from the valence-band top, the study from r²SCAN's energies, in the same gap, has (0/−1) shallow, about 0.029 eV from the valence-band top by a hydrogen-like model.", "At a charge of −1, it has 4 O at 2.04 Å, where La had 4 O at 2.37 Å, and lies 0.9 Å off the site.", "In HSE06 some of the charge is in a band at a charge of 0, so that state is left out.", "Much of the conduction-band bottom lies on La, whose 4f levels r²SCAN misplaces, so the defect's levels are less sure than usual.", "These further numbers aren't settled. A state at a charge of 0 isn't counted, since some of the charge is in a band. If it is counted, then by HSE06's own states, at 0 and −1, (0/−1) lies 0.17 eV above the valence-band top. The energy of so spread a hole depends on the cell. At its one k-point, the perfect crystal's highest filled level lies 0.09 eV below the valence-band top, and the hole gains up to 0.11 eV by exchange with itself."], "on_the_method": {"known_error": "Only two deep acceptors' levels were checked, which were 0.06 and 0.13 eV deeper than measured."}}, "run_times": {"this_property": ["Our DFT code, r²SCAN single point (8 atoms, 64 k-points): 10 s on 4 vCPUs (AMD EPYC).", "Our DFT code, HSE06 single point with band energies (8 atoms, 64 k-points, bands at 1 k-point): 45 s on 16 vCPUs (AMD EPYC).", "Our DFT code, r²SCAN single point with band energies (8 atoms, 128 k-points, bands at 4 k-points): 12 s on 4 vCPUs (AMD EPYC).", "Our DFT code, r²SCAN DFPT Γ-point phonons, permittivity and Born charges with their ground state (8 atoms, 100 k-points, 324-point k-mesh for the density and further k-points of its own for the field's response): 37 s on 16 vCPUs (AMD EPYC).", "pydefect, finite-size charge corrections, 8 runs: 2 s each on 4 vCPUs, summing to 16 s.", "Its runs, timed or not, include those on the perfect crystal, and the semilocal search for the defect's structures."]}}